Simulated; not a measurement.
{"material": "amorphous Y₀.₇Pr₀.₃O₁.₅ on monolayer MoS₂", "family": "amorphous insulators on monolayer channels", "design": {"channel": "MoS2", "host": "Y", "guest": "Pr", "share": 0.3, "nitrogen": 0}, "what": "one periodic stack of amorphous Y₀.₇Pr₀.₃O₁.₅ and monolayer MoS₂, with two interfaces", "formula": "Mo12Pr12Y28H8O64S24", "method": "A stack is periodic, with one perfect trigonal prismatic sheet of 12 formula units between the two faces of a film of the insulator. The film was melted and quenched alone by the learned potential PET-MAD, with every mass set to 25 u, and four hydrogens on each face, which extra anions balance (two H₂O in an oxide). Restraints kept it within 21 Å, the anions apart, and each hydrogen on an anion near its face. That potential, with D3's dispersion, laid the sheet on the film and set the stack's height. Then r²SCAN+rVV10 relaxed its atoms for up to about eight steps at Γ, and r²SCAN at one other k-point lined up the sheet and the film's middle by the potentials at their atoms. The insulator's edges are medians over 6 cells of the glass alone, which PET-MAD quenched and r²SCAN relaxed. They are from PBE0 with 1/ε∞ of exact exchange, in one snapshot of PET-MAD's zero-point and 300 K vibrations. The sheet is cut from the 2H crystal, as r²SCAN+rVV10 relaxes that. Its edges are the free sheet's in HSE06, each moved as spin–orbit coupling moves r²SCAN's. The code is our DFT code, but for the crystal, the spin–orbit shifts and the glass's ε∞, which are VASP's.", "check_against_measurements": {"summary": "This method failed its check, against 20 barriers for holes by photoemission on MoS₂ and WS₂ of one or more layers. A change of insulator was 1.31 eV off (root mean square), where 0.5 was allowed and predicting no change gives 1.28. The values were 1.0 eV off, and the worst, one each of TiO₂ and ZnO, 2.5 eV. Three changes of channel on silica were 0.95 eV off, against 0.57. Six conduction edges by internal photoemission were from 0.4 eV too low to 1.4 eV too high. These figures are from before hydrogen was tethered to the anions in the melt. The channel's gap, which the barrier for electrons subtracts, is unchecked, as are the density, the permittivity and the bonds.", "properties": {}}, "known_limit": "Where our DFT code holds a lanthanide's 4f shell in the core, it uses pslibrary's PAW files with an added f projector. That projector was set by agreement with VASP, so a repeat in VASP isn't wholly independent.", "caveats": ["The barriers rest on the dipoles of the film's faces, which the potential and the assumed amount of hydrogen set, and the standard errors leave that out. The potential feels no long-range field, and nothing keeps a film unpolarised. So a stack's barriers are for the film's middle, between faces whose own can differ by 2 eV. An insulator that is grown on a sheet may meet it quite differently, and its screening of the sheet's gap isn't included.", "A stack has a gap if r²SCAN gives it over 0.3 eV at its one k-point. The others are averaged in, and the mean is unsound if they are the majority.", "The learned potential treated Pr as La. DFT has Pr with its 4f shell in the core, so the edges leave out any 4f levels.", "By our own rule, a cell is partly crystallised if its cations' strongest Bragg peak is over half a perfect crystal's. Glassy ones have 0.15 to 0.4 of it, and some lie between.", "The hybrid's gaps of these glasses can miss those of real films by about 2 eV either way. Silica's is 9.9 eV against a measured 8.9 (Afanas'ev and Stesmans, 2000).", "The quick quench leaves defects in some films, such as molecules of water, or silicon with under four anions."], "caution": "Some of these results are doubtful; see the notes after them.", "this_stack": {"electron_barrier_ev": 3.24, "hole_barrier_ev": 0.12, "r2scan_gap_at_one_k_point_ev": 1.11}, "mean_of_all_stacks": {"electron_barrier_ev": 3.419, "hole_barrier_ev": -0.062, "percent_with_a_gap": 100.0}, "partly_crystallised": false, "strongest_bragg_peak_of_the_cations": 0.405, "closest_pair_across_without_hydrogen": {"atoms": "S–O", "angstrom": 2.76}, "hydrogens_on_no_anion": 0, "oxygens_with_two_or_more_hydrogens": 0, "quench_ps": 15.3, "structure_from_learned_potential": {"lattice_angstrom": [[11.0, 0.0, 0.0], [-5.5, 9.526, 0.0], [0.0, 0.0, 23.959]], "sites_fractional": [["Mo", 0.1601, 0.647, 0.0584], ["S", 0.8254, 0.3135, 0.9923], ["S", 0.8289, 0.3115, 0.1208], ["Mo", 0.3252, 0.9776, 0.059], ["S", 0.9936, 0.6473, 0.9937], ["S", 0.9933, 0.6468, 0.1238], ["Mo", 0.1593, 0.1463, 0.0579], ["S", 0.8261, 0.8117, 0.9931], ["S", 0.8263, 0.8126, 0.1229], ["Mo", 0.3274, 0.481, 0.0576], ["S", 0.9931, 0.1461, 0.9922], ["S", 0.9924, 0.1477, 0.1217], ["Mo", 0.4925, 0.8115, 0.0582], ["S", 0.1615, 0.4826, 0.9923], ["S", 0.1593, 0.4794, 0.122], ["Mo", 0.4941, 0.313, 0.0581], ["S", 0.1591, 0.9795, 0.9935], ["S", 0.1591, 0.9809, 0.1234], ["Mo", 0.6593, 0.6463, 0.0583], ["S", 0.3261, 0.313, 0.9931], ["S", 0.3265, 0.3137, 0.1222], ["Mo", 0.826, 0.9788, 0.0576], ["S", 0.494, 0.6466, 0.993], ["S", 0.4931, 0.6463, 0.1231], ["Mo", 0.6605, 0.1446, 0.0576], ["S", 0.3261, 0.8121, 0.9938], ["S", 0.3268, 0.8124, 0.1235], ["Mo", 0.8268, 0.4805, 0.0584], ["S", 0.4919, 0.141, 0.9948], ["S", 0.4949, 0.1461, 0.1231], ["Mo", 0.9931, 0.8134, 0.0584], ["S", 0.6612, 0.4819, 0.9938], ["S", 0.6597, 0.48, 0.1233], ["Mo", 0.9943, 0.3136, 0.0561], ["S", 0.6587, 0.9771, 0.9928], ["S", 0.659, 0.9793, 0.1226], ["Pr", 0.2097, 0.1771, 0.7143], ["Pr", 0.3619, 0.7883, 0.4811], ["O", 0.6965, 0.1218, 0.3151], ["Y", 0.0686, 0.1833, 0.4266], ["O", 0.0273, 0.663, 0.4236], ["Y", 0.812, 0.5548, 0.3875], ["O", 0.1295, 0.9672, 0.7632], ["O", 0.4424, 0.9417, 0.5532], ["O", 0.2436, 0.1639, 0.387], ["O", 0.8536, 0.1487, 0.593], ["O", 0.7144, 0.0701, 0.8581], ["O", 0.9313, 0.8238, 0.8448], ["O", 0.8356, 0.7002, 0.6493], ["O", 0.2797, 0.8999, 0.6574], ["Y", 0.4353, 0.1763, 0.422], ["O", 0.1193, 0.01, 0.283], ["O", 0.3542, 0.5762, 0.4597], ["O", 0.436, 0.2797, 0.2475], ["Y", 0.6721, 0.0706, 0.5255], ["O", 0.9698, 0.1639, 0.3384], ["O", 0.0222, 0.6913, 0.7309], ["O", 0.7872, 0.3892, 0.452], ["O", 0.7111, 0.384, 0.6794], ["O", 0.2799, 0.9527, 0.4449], ["O", 0.1451, 0.2899, 0.2348], ["Y", 0.0457, 0.1174, 0.5803], ["O", 0.9959, 0.4765, 0.6642], ["O", 0.6181, 0.8458, 0.5258], ["Y", 0.8524, 0.4699, 0.7508], ["O", 0.7643, 0.347, 0.2281], ["O", 0.4289, 0.2261, 0.6727], ["Pr", 0.035, 0.6841, 0.6267], ["Y", 0.9038, 0.8122, 0.7365], ["O", 0.3171, 0.6114, 0.6015], ["O", 0.8387, 0.0939, 0.4582], ["Y", 0.6691, 0.4453, 0.5177], ["O", 0.7865, 0.9317, 0.7688], ["O", 0.528, 0.2971, 0.8945], ["O", 0.3219, 0.4512, 0.3437], ["O", 0.198, 0.0403, 0.5611], ["Y", 0.603, 0.2611, 0.2945], ["Pr", 0.5851, 0.4915, 0.6742], ["O", 0.9657, 0.9987, 0.665], ["O", 0.9739, 0.4366, 0.8222], ["Y", 0.1566, 0.0501, 0.8486], ["O", 0.7056, 0.6256, 0.4498], ["O", 0.4649, 0.9873, 0.7767], ["O", 0.3029, 0.9641, 0.872], ["Y", 0.5465, 0.1189, 0.8538], ["Y", 0.436, 0.826, 0.6329], ["O", 0.9005, 0.8968, 0.5356], ["O", 0.1491, 0.7068, 0.5296], ["Y", 0.1846, 0.5334, 0.3542], ["Y", 0.2451, 0.8497, 0.7469], ["O", 0.6277, 0.8184, 0.6656], ["O", 0.822, 0.9872, 0.2364], ["O", 0.4584, 0.357, 0.4766], ["O", 0.5803, 0.0636, 0.4341], ["O", 0.3103, 0.2366, 0.8064], ["Y", 0.8069, 0.317, 0.6193], ["O", 0.633, 0.304, 0.7959], ["Y", 0.4843, 0.5126, 0.4094], ["Y", 0.5294, 0.939, 0.3565], ["Pr", 0.5263, 0.4461, 0.8219], ["O", 0.8276, 0.4058, 0.3334], ["Y", 0.2608, 0.2503, 0.302], ["O", 0.3276, 0.7127, 0.7182], ["O", 0.6511, 0.8241, 0.3745], ["Y", 0.5706, 0.1682, 0.72], ["Y", 0.0061, 0.5055, 0.4854], ["Pr", 0.9061, 0.2354, 0.2539], ["Pr", 0.2018, 0.4742, 0.6876], ["Y", 0.7307, 0.7789, 0.5938], ["O", 0.3103, 0.7635, 0.3659], ["O", 0.0787, 0.5046, 0.2745], ["O", 0.9064, 0.7048, 0.3131], ["O", 0.5877, 0.6975, 0.8458], ["O", 0.603, 0.0636, 0.6488], ["O", 0.5903, 0.5495, 0.5772], ["O", 0.0403, 0.3841, 0.4176], ["O", 0.7291, 0.5878, 0.7586], ["Y", 0.3967, 0.0908, 0.5974], ["Y", 0.9178, 0.5467, 0.2576], ["O", 0.1341, 0.2621, 0.5098], ["Y", 0.813, 0.2345, 0.3951], ["O", 0.215, 0.3062, 0.6271], ["O", 0.566, 0.3782, 0.3651], ["O", 0.4193, 0.0647, 0.337], ["Pr", 0.8667, 0.9085, 0.3203], ["Pr", 0.3381, 0.4478, 0.5454], ["O", 0.9724, 0.9312, 0.4129], ["Pr", 0.5325, 0.7567, 0.764], ["O", 0.0686, 0.264, 0.7399], ["Y", 0.7998, 0.0484, 0.6854], ["O", 0.9907, 0.0965, 0.8601], ["O", 0.7982, 0.2204, 0.7329], ["O", 0.4303, 0.5113, 0.7366], ["Pr", 0.1785, 0.8856, 0.3574], ["O", 0.8779, 0.499, 0.5604], ["Y", 0.7781, 0.9065, 0.8642], ["Y", 0.7624, 0.8601, 0.4571], ["O", 0.6151, 0.2401, 0.5564], ["Pr", 0.078, 0.8659, 0.4953], ["Y", 0.9185, 0.2127, 0.8083], ["H", 0.1192, 0.991, 0.2437], ["H", 0.7975, 0.941, 0.2007], ["H", 0.4362, 0.3012, 0.2086], ["H", 0.1934, 0.3847, 0.2208], ["H", 0.4768, 0.2883, 0.928], ["H", 0.2812, 0.904, 0.9041], ["H", 0.0103, 0.488, 0.8562], ["H", 0.9083, 0.7324, 0.858]]}, "structure_after_r2scan": {"lattice_angstrom": [[11.0, 0.0, 0.0], [-5.5, 9.526, 0.0], [0.0, 0.0, 23.959]], "sites_fractional": [["Mo", 0.1495, 0.6172, 0.0595], ["S", 0.8158, 0.2844, 0.9937], ["S", 0.8177, 0.2806, 0.1243], ["Mo", 0.3164, 0.95, 0.0601], ["S", 0.9812, 0.6165, 0.9954], ["S", 0.9833, 0.6162, 0.1261], ["Mo", 0.149, 0.1164, 0.0599], ["S", 0.8159, 0.7824, 0.995], ["S", 0.8158, 0.7841, 0.1258], ["Mo", 0.3163, 0.4506, 0.0592], ["S", 0.983, 0.1158, 0.9939], ["S", 0.9835, 0.1181, 0.1243], ["Mo", 0.4819, 0.782, 0.0592], ["S", 0.1503, 0.4516, 0.9935], ["S", 0.1493, 0.4506, 0.1237], ["Mo", 0.4845, 0.2842, 0.06], ["S", 0.1475, 0.9484, 0.9954], ["S", 0.1501, 0.9509, 0.1257], ["Mo", 0.6493, 0.6164, 0.0608], ["S", 0.316, 0.2827, 0.9948], ["S", 0.3159, 0.2843, 0.1242], ["Mo", 0.8167, 0.9504, 0.0596], ["S", 0.4841, 0.6161, 0.9942], ["S", 0.4812, 0.616, 0.1252], ["Mo", 0.6507, 0.1164, 0.0592], ["S", 0.3157, 0.7837, 0.9941], ["S", 0.3163, 0.7829, 0.1249], ["Mo", 0.816, 0.4492, 0.0611], ["S", 0.4837, 0.1163, 0.9954], ["S", 0.4846, 0.1169, 0.1253], ["Mo", 0.9822, 0.7833, 0.0609], ["S", 0.652, 0.4521, 0.996], ["S", 0.6498, 0.4497, 0.1263], ["Mo", 0.9835, 0.2832, 0.0582], ["S", 0.6497, 0.9486, 0.9939], ["S", 0.6477, 0.9486, 0.1239], ["Pr", 0.2172, 0.1926, 0.7155], ["Pr", 0.3627, 0.8014, 0.4797], ["O", 0.7087, 0.1412, 0.3172], ["Y", 0.0722, 0.1929, 0.4272], ["O", 0.0381, 0.675, 0.4231], ["Y", 0.8208, 0.5731, 0.3888], ["O", 0.1319, 0.9757, 0.7606], ["O", 0.4488, 0.9525, 0.553], ["O", 0.2477, 0.1707, 0.3866], ["O", 0.85, 0.1499, 0.5925], ["O", 0.7162, 0.0806, 0.8591], ["O", 0.9347, 0.8338, 0.8468], ["O", 0.8402, 0.7112, 0.644], ["O", 0.2761, 0.8999, 0.6529], ["Y", 0.4395, 0.1857, 0.4224], ["O", 0.1265, 0.014, 0.2812], ["O", 0.3436, 0.581, 0.4553], ["O", 0.437, 0.291, 0.2499], ["Y", 0.6734, 0.0766, 0.5242], ["O", 0.9971, 0.1747, 0.3353], ["O", 0.0243, 0.7022, 0.7285], ["O", 0.794, 0.4047, 0.4521], ["O", 0.7153, 0.3891, 0.6783], ["O", 0.2851, 0.9665, 0.4463], ["O", 0.1504, 0.3039, 0.2292], ["Y", 0.0486, 0.1256, 0.5814], ["O", 0.9981, 0.4824, 0.6644], ["O", 0.6156, 0.8501, 0.5212], ["Y", 0.8584, 0.4825, 0.7483], ["O", 0.7771, 0.3636, 0.2279], ["O", 0.4317, 0.2329, 0.6726], ["Pr", 0.0383, 0.6892, 0.6244], ["Y", 0.9078, 0.8243, 0.7303], ["O", 0.3142, 0.6194, 0.5977], ["O", 0.842, 0.1031, 0.4554], ["Y", 0.6713, 0.4512, 0.5176], ["O", 0.7805, 0.9323, 0.7664], ["O", 0.533, 0.3087, 0.8978], ["O", 0.3262, 0.4581, 0.3431], ["O", 0.2005, 0.0509, 0.5608], ["Y", 0.6087, 0.2767, 0.2955], ["Pr", 0.5866, 0.4939, 0.6708], ["O", 0.9735, 0.017, 0.6675], ["O", 0.9711, 0.4481, 0.8224], ["Y", 0.1547, 0.0538, 0.8456], ["O", 0.7079, 0.6352, 0.4508], ["O", 0.4568, 0.0036, 0.7781], ["O", 0.3124, 0.9961, 0.8828], ["Y", 0.5496, 0.1315, 0.8528], ["Y", 0.4367, 0.8313, 0.6305], ["O", 0.9015, 0.9092, 0.534], ["O", 0.1501, 0.7196, 0.53], ["Y", 0.1985, 0.5482, 0.3599], ["Y", 0.2479, 0.8586, 0.7417], ["O", 0.6279, 0.8174, 0.6623], ["O", 0.8242, 0.0034, 0.237], ["O", 0.4592, 0.3659, 0.4765], ["O", 0.5831, 0.0736, 0.4341], ["O", 0.319, 0.2412, 0.8081], ["Y", 0.8116, 0.324, 0.6181], ["O", 0.644, 0.3184, 0.7959], ["Y", 0.4861, 0.5172, 0.4093], ["Y", 0.5386, 0.9532, 0.3552], ["Pr", 0.5321, 0.4513, 0.8196], ["O", 0.8346, 0.4225, 0.3339], ["Y", 0.2504, 0.2537, 0.3024], ["O", 0.3348, 0.7224, 0.7167], ["O", 0.6653, 0.8413, 0.3704], ["Y", 0.575, 0.1785, 0.7202], ["Y", 0.0145, 0.5178, 0.4859], ["Pr", 0.9148, 0.2491, 0.2585], ["Pr", 0.2055, 0.4841, 0.6846], ["Y", 0.7262, 0.7802, 0.5885], ["O", 0.3201, 0.7799, 0.3674], ["O", 0.0893, 0.5094, 0.2778], ["O", 0.9195, 0.7207, 0.3138], ["O", 0.5895, 0.6973, 0.8452], ["O", 0.5995, 0.0653, 0.6505], ["O", 0.5851, 0.5509, 0.5759], ["O", 0.0403, 0.3901, 0.4171], ["O", 0.7278, 0.6002, 0.7543], ["Y", 0.398, 0.0977, 0.5967], ["Y", 0.9324, 0.5594, 0.2618], ["O", 0.1302, 0.272, 0.5107], ["Y", 0.8138, 0.2501, 0.3981], ["O", 0.223, 0.3174, 0.6268], ["O", 0.5759, 0.3919, 0.3666], ["O", 0.4301, 0.0794, 0.3368], ["Pr", 0.8784, 0.9203, 0.319], ["Pr", 0.3373, 0.4561, 0.5434], ["O", 0.9784, 0.936, 0.412], ["Pr", 0.5355, 0.7434, 0.7581], ["O", 0.0867, 0.2907, 0.7441], ["Y", 0.7934, 0.0503, 0.6837], ["O", 0.9915, 0.1043, 0.8581], ["O", 0.8022, 0.225, 0.7317], ["O", 0.4282, 0.5045, 0.7344], ["Pr", 0.1848, 0.8997, 0.3589], ["O", 0.8816, 0.5055, 0.5595], ["Y", 0.7758, 0.9128, 0.8587], ["Y", 0.7667, 0.87, 0.4544], ["O", 0.6183, 0.2467, 0.5557], ["Pr", 0.0801, 0.8765, 0.4952], ["Y", 0.9252, 0.2278, 0.8073], ["H", 0.1295, 0.9935, 0.2423], ["H", 0.7741, 0.9511, 0.2045], ["H", 0.4404, 0.3249, 0.2126], ["H", 0.1909, 0.4049, 0.2294], ["H", 0.4466, 0.2721, 0.9184], ["H", 0.286, 0.9144, 0.9054], ["H", 0.0168, 0.5082, 0.8537], ["H", 0.9069, 0.7369, 0.8525]]}, "definitions": "The barrier for holes is the channel's valence edge less the insulator's, and that for electrons is the insulator's conduction edge less the channel's. By our own rule, the glass's valence edge passes over one filled level for every 20 anions, which in oxides usually puts it 0.2 to 0.7 eV under the highest, and with nitrogen can put it further. Its conduction edge passes over up to as many empty levels that are spread over fewer than ten atoms.", "notes_on_the_results": {"caveats": ["Half or more of this design's stacks partly crystallised, so its mean barriers aren't those of a wholly amorphous insulator."]}, "run_times": ["r²SCAN and HSE06 on the channel in our DFT code, 2 runs (3 to 12 atoms): 8 to 30 s each on 16 vCPUs (AMD EPYC, Intel Xeon).", "melt, quench and vibrations of the glass with PET-MAD, 6 runs (100 atoms): 1,886 to 2,289 s each on 4 vCPUs (AMD EPYC).", "r²SCAN relaxation of the glass in our DFT code, 6 runs (100 atoms): 121 to 597 s each on 16 vCPUs (AMD EPYC, Intel Xeon).", "levels of the glass in our DFT code, once with HSE06 and twice with dielectric-dependent PBE0, 6 runs (100 atoms): 239 to 420 s each on 16 vCPUs (AMD EPYC, Intel Xeon).", "melt and quench of the film with PET-MAD, 16 runs (112 atoms): 1,310 to 2,266 s each on 4 vCPUs (AMD EPYC).", "relaxation of the sheet on the film with PET-MAD and D3, 16 runs (148 atoms): 244 to 1,147 s each on 4 vCPUs (AMD EPYC, Intel Xeon).", "r²SCAN+rVV10 relaxation of the stack in our DFT code, 16 runs (148 atoms): 97 to 391 s each on 16 vCPUs (AMD EPYC, Intel Xeon)."]}